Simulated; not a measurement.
{"formula": "Li2SnP2O7", "space_group": "P-1", "property": "refractive index and optical absorption", "method": {"name": "r²SCAN by independent particles, moved to HSE06's gap, without excitons, local fields, phonons or spin–orbit coupling", "program": "dft", "known_error": "In our tests on 54 crystals with direct gaps over 1.2 eV, it missed the refractive index measured below the gap by 3% on average, while Abbe numbers were about a quarter too high, and absorption near the edge was often only half the measured."}, "notes": ["Coordinates of k are in the reciprocal axes of the conventional cell.", "The remaining notes are on the crystal's structure and ground state.", "The gap in r²SCAN is typically 20 to 30% too narrow, by our tests."], "values": {"refractive_index_at_long_wavelengths": 1.73, "electronic_permittivity": 3.01, "refractive_index_at_589_nm": 1.76, "refractive_index_at_589_nm_by_polarisation": {"at 24° from a": 1.75, "at 26° from b": 1.76, "at 37° from c": 1.77}, "birefringence_at_long_wavelengths": 0.022, "birefringence_at_589_nm": 0.025, "abbe_number": 36, "onset_of_direct_absorption_at_1_per_μm_eV": 5.46, "onset_above_band_gap_eV": 0.11, "onset_of_direct_absorption_at_10_per_μm_eV": 5.72, "direct_absorption_at_589_nm_per_μm": 0, "efficiency_of_an_ideal_solar_cell_0.5_μm_thick_by_direct_absorption_percent": 0.0}, "structure": {"cell": {"a": 5.139, "b": 7.525, "c": 8.542, "alpha": 114.03, "beta": 91.87, "gamma": 88.43}, "sites": [["Li", "2i", 0.1755, 0.1556, 0.0982], ["Li", "2i", 0.1915, 0.1346, 0.5011], ["Sn", "2i", 0.2637, 0.7279, 0.1887], ["P", "2i", 0.2862, 0.5597, 0.7874], ["P", "2i", 0.3177, 0.8832, 0.7011], ["O", "2i", -0.0032, 0.407, 0.1685], ["O", "2i", 0.1644, 0.9744, 0.8626], ["O", "2i", 0.1857, 0.8996, 0.5462], ["O", "2i", 0.3444, 0.651, 0.6524], ["O", "2i", 0.3649, 0.3428, 0.6974], ["O", "2i", 0.3962, 0.0511, 0.2777], ["O", "2i", 0.4708, 0.6593, 0.9431]], "relaxed_in": "r²SCAN", "starting_structure": "a calculated one from the Materials Project"}, "ground_state": {"method": "r²SCAN", "program": "dft", "energy_above_hull_meV_per_atom": 29, "magnetic_order": "none"}, "notes_on_the_results": {"notes": ["Every transition is moved up by 0.75 eV, which makes the least direct gap 5.40 eV, as in HSE06. The band gap in HSE06 is 5.36 eV, and without phonons nothing is absorbed between the two.", "The transition across r²SCAN's least direct gap, at the zone-boundary point k = (0, 0.5, −0.5), is forbidden or nearly so: its Kane energy 2|p|²/m is under 0.01 eV. The first transition at that point whose mean Kane energy is 1 eV or more lies 0.07 eV higher.", "Some polarisation reaches 1 per μm at 5.44 eV, and at 5.68 eV all of them do, a spread of 0.24 eV. The first polarisation lies at 17° from b and the last at 46° from a, 84° apart.", "Up to 12 eV, the mean ε₂, smoothed by 0.1 eV, has peaks of 3.9 at 6.0 eV, 3.8 at 7.0 eV and 2.0 at 8.5 eV.", "The onsets share the error of HSE06's gap. In our tests on crystals other than halides to which it gave 4 to 6 eV, HSE06 missed 14 measured band gaps by 0.4 eV on average, nearly always too narrow, and 28 edges of absorption by as much, either way.", "The remaining notes are on the crystal's structure and ground state.", "Another structure of this formula, one from the Materials Project in space group C2/c, lies 10 meV per atom below the crystal."]}, "run_times": {"this_property": ["HSE06 single point with band energies (24 atoms, 24 k-points, bands at 7 k-points): 32 s on 16 vCPUs (Intel Xeon).", "r²SCAN single point with independent-particle optics (24 atoms, 60 k-points, 30-point k-mesh for the optics, 140 bands, k·p interpolation between the k-points): 30 s on 16 vCPUs (Intel Xeon).", "r²SCAN single point with independent-particle optics (24 atoms, 60 k-points, 1 k-point for the optics, 44 empty bands): 7 s on 16 vCPUs (AMD EPYC).", "Together these used 18 vCPU-minutes."]}}